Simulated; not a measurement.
{"formula": "Rb2KScF6", "space_group": "I4/m", "property": "Bader charges", "method": {"name": "r²SCAN, with Bader's analysis of the density", "program": "our DFT code", "known_error": "In our tests on over 100 crystals, our DFT code's and VASP's mean charges of an element differed by 0.01 e in the median, and by about 0.3 e at most, in perchlorates, where our DFT code's match a calculation with all the electrons."}, "notes": ["A Bader charge is not an oxidation state: in a salt it's usually smaller, and in an alloy it also counts how the atoms share the space.", "Our own script averages the atoms' charges, and gives any maximum of the density on a bond between two like atoms of a non-metal or metalloid to those atoms.", "The remaining notes are on the crystal's structure and ground state.", "The gap of a halide in r²SCAN is typically 25 to 35% too narrow, by our tests."], "structure": {"cell": {"a": 6.298, "c": 9.151}, "sites": [["Rb", "4d", 0, 0.5, 0.25], ["K", "2a", 0, 0, 0], ["Sc", "2b", 0, 0, 0.5], ["F", "4e", 0, 0, 0.2789], ["F", "8h", 0.2239, 0.3379, 0]], "relaxed_in": "r²SCAN", "starting_structure": "a measured one from the Crystallography Open Database"}, "values": {"mean_charges_e": {"Rb": 0.91, "K": 0.89, "Sc": 2.23, "F": -0.82}, "mean_basin_volumes_Å3": {"Rb": 26.8, "K": 18.2, "Sc": 8.0, "F": 16.9}}, "ground_state": {"method": "r²SCAN", "program": "our DFT code", "energy_above_hull_meV_per_atom": 0, "magnetic_order": "none"}, "run_times": {"this_property": ["Our DFT code, r²SCAN single point with Bader charges (10 atoms, 6×6×6 k-mesh): 9 s on 4 vCPUs (AMD EPYC)."]}}